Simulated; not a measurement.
{"formula": "TaSe2", "space_group": "P6_3mc", "property": "band gap", "method": {"name": "HSE06, without phonons or spin–orbit coupling", "program": "dft", "known_error": "In our tests HSE06 left no gap in two magnets that are measured to have one of about 1 eV or more."}, "notes": ["The calculation keeps the crystal's symmetry, so it could miss a gap that needs orbitals or charges to order, or atoms to pair.", "Spin–orbit coupling, which is left out, can open a gap in a partly filled 4d or 5d shell.", "An atomic sphere holds only a third to three quarters of a 4d or 5d ion's spin.", "The remaining notes are on the crystal's structure and ground state.", "The magnetic orders were compared without spin–orbit coupling, which is strong on Ta, and can change which is lowest."], "caution": "Some of these results are doubtful; see the notes after them.", "values": {"band_gap_eV": 0.0, "sizes_of_the_largest_moments_within_atomic_spheres_μB": {"Ta": 0.45}}, "measured": ["Measured on TaSe2 (P63/mmc): band gap 0 eV (a metal, no gap).", "Measured on Se2Ta (phase not stated): band gap 0 eV (a metal, no gap).", "Measured on TaSe2 (2H, P63/mmc): band gap 0 eV (a metal, no gap)."], "structure": {"cell": {"a": 3.455, "c": 25.879}, "sites": [["Ta", "2b", "1/3", "2/3", 0], ["Ta", "2b", "1/3", "2/3", 0.2493], ["Se", "2a", 0, 0, 0.0642], ["Se", "2a", 0, 0, 0.4355], ["Se", "2b", "1/3", "2/3", 0.685], ["Se", "2b", "1/3", "2/3", 0.8136]], "relaxed_in": "r²SCAN+rVV10", "starting_structure": "a calculated one from the Materials Project"}, "ground_state": {"method": "r²SCAN+rVV10", "program": "dft", "energy_above_hull_meV_per_atom": 0, "band_gap_eV": 0.0, "band_gap_with_spin_orbit_eV": 0.0, "magnetic_order": "ferromagnetic", "kind_of_order_is_decided_in_this_method": false}, "notes_on_the_results": {"notes": ["It isn't counted as a half-metal in HSE06: the minority spin has a gap of 0.56 eV, but the Fermi level lies at or beyond its upper edge.", "HSE06's state is the lower of two that were found with the d or f orbitals filled differently, by 2 meV per atom.", "The remaining notes are on the crystal's structure and ground state.", "The magnetic order is undecided, since the lowest states are too close to rank with confidence. DFT often gives a metal weak moments that the real one lacks, so this one's may not be real.", "Spin–orbit coupling takes the ground state's density of states at the Fermi level from 0.45 to 0.61 per eV per atom. So large a change may come from a sharp peak, and is then unreliable.", "Spin–orbit coupling takes the ground state's largest spin moment from 0.41 to 0.27 μB."]}, "run_times": {"this_property": ["HSE06 single point with band energies (12 atoms, 128 k-points, bands at 6 k-points, spin-polarised): 26 min on 16 vCPUs (Intel Xeon).", "HSE06 single point with band energies (12 atoms, 128 k-points, bands at 6 k-points, spin-polarised): 7.0 min on 32 vCPUs (Intel Xeon).", "PBEsol+U single point, 4 runs (12 atoms, 25 k-points, spin-polarised): 7 to 34 s each on 4 vCPUs (AMD EPYC), summing to 91 s.", "PBEsol+U search for the lowest filling of the orbitals (12 atoms, 25 k-points, spin-polarised, light settings): 84 s on 4 vCPUs (AMD EPYC).", "Together these used 11 vCPU-hours."]}}